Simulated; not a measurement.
{"formula": "RbTiO(PO4)", "space_group": "Pna2_1", "property": "point defect", "of": {"defect": "Rb vacancy", "site": ["Rb", "4a", 0.1064, 0.1912, 0]}, "method": {"name": "HSE06 supercell at one k-point, with the atoms held where r²SCAN left them after a search in PBEsol, and corrected for its size", "program": "VASP 6.6.1, with our DFT code for the band gap and the permittivities, and pydefect 0.10.1 for the correction"}, "notes": ["Only the nearest neighbours are listed, so longer bonds may be left out.", "In such a compound of Ti, HSE06's gap may be too wide as well as too narrow, and the levels' depths err with it.", "The remaining notes are on the crystal's structure and ground state.", "In a wide-gap oxide of Ti, V, Nb, Ta, Mo or W, the gap in r²SCAN is typically 0 to 15% below the measured edge of absorption, by our tests."], "caution": "Some of these results are doubtful; see the notes after them.", "values": {"host_band_gap_eV": 4.79, "stable_charges": [1, -1], "transition_levels": [{"charges": "+1/-1", "above_valence_band_eV": 1.26, "below_conduction_band_eV": 3.53}]}, "structure": {"cell": {"a": 12.981, "b": 6.525, "c": 10.551}, "sites": [["Rb", "4a", 0.1064, 0.1912, 0], ["Rb", "4a", 0.1165, 0.7828, 0.2487], ["Ti", "4a", 0.1287, 0.4986, 0.5675], ["Ti", "4a", 0.2466, 0.7622, 0.817], ["P", "4a", 0.0004, 0.3351, 0.3123], ["P", "4a", 0.1799, 0.0029, 0.5602], ["O", "4a", 0.0138, 0.4804, 0.4244], ["O", "4a", 0.0139, 0.5388, 0.6894], ["O", "4a", 0.095, 0.8035, 0.8337], ["O", "4a", 0.0978, 0.203, 0.292], ["O", "4a", 0.1133, 0.1922, 0.5887], ["O", "4a", 0.1141, 0.8136, 0.5301], ["O", "4a", 0.2208, 0.4589, 0.4306], ["O", "4a", 0.2227, 0.5511, 0.6837], ["O", "4a", 0.249, 0.4596, 0.1742], ["O", "4a", 0.2488, 0.5438, 0.9449]], "relaxed_in": "r²SCAN", "starting_structure": "a measured one from the Crystallography Open Database"}, "ground_state": {"method": "r²SCAN", "program": "our DFT code", "energy_above_hull_meV_per_atom": 0, "magnetic_order": "none"}, "notes_on_the_results": {"notes": ["Charges from +1 to −1 were calculated, in a supercell of 128 atoms whose images lie 12.4 Å apart. There, at one mean-value k-point, away from Γ, VASP relaxed eight defect structures with PBEsol, and then, with r²SCAN, the best at each charge that the defect held. A relaxation stops, often at its first step in the second functional, once it is predicted to gain under 4 meV more in the first or 8 meV in the second, and that gain is counted. One that runs out of steps may have up to 50 meV left. The size correction (after Kumagai and Oba) uses a static permittivity of 13 to 28 by axis. Of two sites it is on the one that is lowest at a charge of −1, by 0.07 eV in PBEsol. Its other charges were started only there, and on another site its levels may differ.", "VASP then ran HSE06 on three of the defect's structures and on the perfect cell, with the atoms held. Those are the states that were stable in r²SCAN or might become so, and the hybrid hasn't tested any other charge. The valence-band top is the perfect cell's highest level, moved by r²SCAN's step from its k-point to the true top, and the gap of 4.8 eV is HSE06's by our DFT code.", "As the Fermi level rises through the gap, the defect's charge goes from +1 to −1. (+1/−1) lies 1.26 eV above the valence-band top and 3.53 eV below the conduction-band bottom. It takes more than one electron at once (negative U), and there the charge 0 lies 0.65 eV higher.", "Counting from the valence-band top, the study from r²SCAN's energies, in the same gap, has (+1/−1) at 1.14 eV.", "At a charge of −1, one Rb atom nearby moves 1.4 Å, to lie between two empty sites, and then has 9 O at 2.78 to 3.32 Å. At a charge of +1, one Rb atom nearby moves 1.3 Å, to lie between two empty sites, and then has 9 O at 2.79 to 3.29 Å, and two O have formed a bond of 1.49 Å.", "At a charge of +1, HSE06 leaves a force of 0.8 eV/Å, net of any in the perfect cell, on an atom, so that state might gain up to some tenths of an eV by relaxing."], "on_the_method": {"known_error": "This sort of defect wasn't checked systematically, but donors' levels deeper than 0.1 eV were 0.3 eV from measured ones on average, and anion vacancies' 0.5 eV."}}, "run_times": {"this_property": ["Our DFT code, r²SCAN single point (64 atoms, 12 k-points): 22 s on 4 vCPUs (AMD EPYC).", "Our DFT code, HSE06 single point (64 atoms, 8 k-points): 4.4 min on 32 vCPUs (Intel Xeon).", "Our DFT code, r²SCAN single point with band energies (64 atoms, 45 k-points, bands at 4 k-points): 23 s on 16 vCPUs (AMD EPYC).", "Our DFT code, r²SCAN DFPT Γ-point phonons, permittivity and Born charges with their ground state (64 atoms, 12 k-points, further k-points of its own for the field's response): 13 min on 16 vCPUs (Intel Xeon).", "pydefect, finite-size charge corrections, 18 runs: 2 to 4 s each on 4 vCPUs, summing to 42 s.", "Its runs, timed or not, include those on the perfect crystal, and the semilocal search for the defect's structures."]}}